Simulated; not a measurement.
{"formula": "SnGe6Se8", "space_group": "R-3", "property": "relaxed structure and formation energy", "method": {"name": "r²SCAN+rVV10", "program": "dft", "known_error": "On layered crystals in our tests, it missed measured formation enthalpies by 0.08 eV per atom and volumes by 1.9% on average. Its competing phases and elements may have used any of our builds. Put on one zero, their energies agreed within 0.13 meV per atom in nine of ten, but about one magnetic run in fifty ended in another state."}, "notes": ["A learned potential took the relaxation's first steps, and DFT finished it. No distortion of lower symmetry was looked for, except any that an order of spins or orbitals brings, so the crystal may be unstable against one.", "The values with spin–orbit coupling rest on a further run, with no atom moved. All the others leave it out.", "The hull is built from a list of measured and predicted phases of these elements, in the same method. Most of those were relaxed by a learned potential and then loosely by DFT, which in a few left the potential's cell as it was.", "A label such as Se1 counts that element's sites, in the structure's order.", "The formation energy is relative to grey Sn, diamond Ge and trigonal Se.", "Our list of phases has no other structure of this formula, so none was compared."], "caution": "Some of these results are doubtful; see the notes after them.", "structure": {"cell": {"a": 9.189, "c": 15.942}, "sites": [["Sn", "3a", 0, 0, 0], ["Ge", "18f", 0.0042, 0.2418, 0.3624], ["Se", "6c", 0, 0, 0.2829], ["Se", "18f", 0.0356, 0.7709, 0.0926]], "relaxed_in": "r²SCAN+rVV10", "before_relaxation": {"source": "a calculated one from the Alexandria database", "space_group": "R-3", "cell": {"a": 9.308, "c": 16.894}, "sites": [["Sn", "3a", 0, 0, 0], ["Ge", "18f", 0.0032, 0.2429, 0.363], ["Se", "6c", 0, 0, 0.2878], ["Se", "18f", 0.0357, 0.7703, 0.0883]]}}, "values": {"formation_energy_eV_per_atom": -0.2, "energy_above_hull_meV_per_atom": 85, "cohesive_energy_eV_per_atom": 3.5, "band_gap_eV": 0.57, "gap_is_direct": false, "least_direct_gap_eV": 0.65, "density_g_per_cm3": 5.07, "volume_Å3_per_atom": 25.91, "magnetic_order": "none", "formation_energy_with_spin_orbit_eV_per_atom": -0.198, "band_gap_with_spin_orbit_eV": 0.57, "least_direct_gap_with_spin_orbit_eV": 0.64, "dimensions_of_bonding": 2, "is_polar": false, "nearest_neighbours_Å": {"Ge–Se": 2.52, "Sn–Se": 2.72}, "neighbours": {"Sn": "6 Se at 2.72 Å [SnSe₆ octahedron, angles 87 to 93°]", "Ge": "3 Se (1 at 2.52, 1 at 2.54 and 1 at 2.61 Å) and 1 Ge at 2.75 Å [GeSe₃, with angles of 93, 97 and 103°]", "Se1": "3 Ge at 2.54 Å", "Se2": "2 Ge at 2.52 and 2.61 Å and 1 Sn at 2.72 Å"}, "shortest_distances_of_other_pairs_Å": {"Sn–Ge": 3.63}, "lowest_mixture_of_other_formulas": [{"formula": "GeSe", "space_group": "R-3m", "share_of_atoms": 0.667, "formation_energy_eV_per_atom": -0.242, "structure_is_from": "Alexandria"}, {"formula": "GeSe2", "space_group": "I-42d", "share_of_atoms": 0.2, "formation_energy_eV_per_atom": -0.301, "structure_is_from": "the Materials Project"}, {"formula": "SnSe", "space_group": "Pnma", "share_of_atoms": 0.133, "formation_energy_eV_per_atom": -0.478, "structure_is_from": "the Materials Project"}], "energy_above_that_mixture_meV_per_atom": 85}, "notes_on_the_results": {"notes": ["With a gap as narrow as this crystal's, r²SCAN+rVV10 can put the wrong valley lowest, as it does in Ge.", "Through its 6 Se, Sn shares edges with 6 Ge. Through its 3 Se, Ge shares an edge with 1 Sn, and corners with 4 Ge (Ge–Se–Ge 93 to 97°).", "The strongest bonds, judged by their lengths, form layers, and the shortest contact between those is Ge–Se at 3.61 Å.", "The GeSe in the mixture lies 29 meV per atom below a measured form, which is in space group Pnma (COD 1528768).", "No moments survive from a start with parallel spins.", "The band gap is indirect, from a point near k = (0.38, −0.31, 1.1) to a point near k = (0, 0, 1). At their nearest, the two edges' k-points lie 0.28 Å⁻¹ apart. The least direct gap lies at the zone-boundary point k = (0, 0, 1.5). Here k is in the reciprocal axes of the conventional cell.", "At its size, the gap in r²SCAN+rVV10 is typically 20 to 40% too narrow, by our tests, and can be under half the real one."]}, "run_times": {"relaxation_and_ground_state": ["The learned potential PET-MAD, first guess at the structure, which DFT may not use (15 atoms): 13 s on 4 vCPUs (AMD EPYC).", "r²SCAN+rVV10 single point, 2 runs (15 atoms): 10 s (50 k-points) and 17 s (3×3×3 k-mesh, spin-polarised) on 4 vCPUs (AMD EPYC).", "r²SCAN+rVV10 relaxation, 2 runs (15 atoms): 15 s (50 k-points, 9 steps) and 15 s (5×5×5 k-mesh, 2 steps) on 16 vCPUs (AMD EPYC).", "r²SCAN+rVV10 single point with band energies, 3 runs (15 atoms, 4×4×4 k-mesh): from 9 s (bands at 32 k-points) to 15 s (bands at 82 k-points) on 16 vCPUs (AMD EPYC), summing to 33 s.", "r²SCAN+rVV10+SOC single point with band energies (15 atoms, 50 k-points, bands at 11 k-points): 20 s on 16 vCPUs (AMD EPYC).", "Together these used 25 vCPU-minutes."]}}